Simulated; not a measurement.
{"formula": "Mg2NbPd8", "space_group": "C2/m", "property": "plasma frequency and Fermi velocity", "method": {"name": "r²SCAN", "program": "The DFT code and BoltzTraP2 26.3.1", "known_error": "In our tests on 28 metals, its plasma frequencies missed the measured ones by 13% in the median and were mostly too high, most of all in the magnets Fe and FeSn, at 1.7 and 2.6 times the measured."}, "notes": ["BoltzTraP2 interpolated the bands from 2740 irreducible k-points. The sums over the Fermi surface are at 300 K, without spin–orbit coupling. The plasma frequency is Drude's, unscreened. All electrons are taken to have one mean free path λ, which isn't calculated. Correlations that make electrons heavier are left out."], "structure": {"cell": {"a": 14.122, "b": 3.993, "c": 6.246, "beta": 106.46}, "sites": [["Mg", "4i", 0.2789, 0, 0.3492], ["Nb", "2a", 0, 0, 0], ["Pd", "4i", 0.0937, 0, 0.4501], ["Pd", "4i", 0.179, 0, 0.9163], ["Pd", "4i", 0.3627, 0, 0.8199], ["Pd", "4i", 0.4586, 0, 0.272]], "relaxed_in": "r²SCAN", "starting_structure": "a calculated one from the Alexandria database"}, "values": {"plasma_frequency_eV": 3.05, "rms_fermi_velocity_1e5_m_per_s": 3.09, "resistivity_times_mean_free_path_1e-16_ohm_m2": 19.3, "lowest_plasma_frequency_eV": 2.53, "highest_plasma_frequency_eV": 3.52, "resistivity_times_mean_free_path_along_best_axis_1e-16_ohm_m2": 15.3, "resistivity_times_mean_free_path_along_worst_axis_1e-16_ohm_m2": 23.0}, "ground_state": {"method": "r²SCAN", "program": "dft", "energy_above_hull_meV_per_atom": 73, "magnetic_order": "none"}, "notes_on_the_results": {"notes": ["The plasma frequency is 3.52 eV at 6° from c, 3.02 at 6° from the normal to the bc plane and 2.53 along b, with a root mean square of 3.05. On their own k-mesh, these sums have 0.57 states per eV and atom at the Fermi level.", "The resistivity times λ is 15.3 × 10⁻¹⁶ Ω m² along c, 21.6 normal to the bc plane and 23.0 along b, with a harmonic mean of 19.3."]}, "run_times": {"this_property": ["r²SCAN single point with band energies, 10 runs (11 atoms, 315 k-points): from 12 s (bands at 474 k-points) to 44 s (bands at 913 k-points) on 16 vCPUs, summing to 4.1 min.", "BoltzTraP2, band interpolation and Boltzmann transport, 4 runs (11 atoms, 6 bands): from 3 s (128 irreducible k-points) to 38 s (2,740 irreducible k-points) on 4 vCPUs (AMD EPYC), summing to 50 s.", "Together these used 69 vCPU-minutes."]}}